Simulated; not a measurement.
{"formula": "La2MoO6", "space_group": "I-42m", "property": "electronic permittivity and Born charges", "method": {"name": "HSE06 perturbation theory, with the ions held, on the structure from r²SCAN", "program": "dft", "known_error": "In our tests of HSE06 on 19 crystals without moments, the electronic permittivity was typically 2% from the measured one, and at worst 35% too low."}, "notes": ["The indices and the reflectance, at normal incidence, hold well below the gap and above the vibrations, and the polarisability is by Clausius and Mossotti's relation. A single permittivity is a mean over directions, and the single index and the reflectance follow from the mean electronic permittivity. The principal indices are listed lowest first, and the birefringence is their spread.", "Tensors have x along a and y in the plane of a and b, and a Born tensor is that of the atom at its site's listed position, with a row for each direction of the field. An element's sites are numbered in the structure's order.", "The structure's stability wasn't tested in HSE06.", "The remaining notes are on the crystal's structure and ground state.", "A real form can lie above another if it is made at high pressure or temperature. DFT can also misrank two forms, as r²SCAN puts rutile above anatase, and hcp Co above bcc.", "In a wide-gap oxide of Ti, V, Nb, Ta, Mo or W, the gap in r²SCAN is typically 0 to 15% below the measured edge of absorption, by our tests."], "caution": "The crystal's structure or ground state is in some doubt; see the notes after the results.", "structure": {"cell": {"a": 4.288, "c": 16.214}, "sites": [["La", "4e", 0, 0, 0.3202], ["Mo", "2a", 0, 0, 0], ["O", "4d", 0, 0.5, 0.25], ["O", "8i", 0.231, 0.231, 0.0662]], "relaxed_in": "r²SCAN", "starting_structure": "a calculated one from the Materials Project"}, "values": {"electronic_permittivity": 3.65, "refractive_index": 1.91, "principal_refractive_indices": [1.91, 1.913, 1.913], "birefringence": 0.003, "reflectance_below_the_gap": 0.098, "electronic_polarisability_Å3_per_formula_unit": 16.7, "electronic_permittivity_tensor": [[3.66, 0, 0], [0, 3.66, 0], [0, 0, 3.65]], "born_charges_e": [{"site": "La", "mean": 4.31, "tensor": [[4.3, -0.59, 0], [-0.59, 4.3, 0], [0, 0, 4.32]]}, {"site": "Mo", "mean": 4.4, "tensor": [[4.37, 0, 0], [0, 4.37, 0], [0, 0, 4.44]]}, {"site": "O1", "mean": -2.65, "tensor": [[-2.91, -0.01, 0], [0.01, -2.91, 0], [0, 0, -2.12]]}, {"site": "O2", "mean": -1.93, "tensor": [[-1.79, -0.97, -1.28], [-0.97, -1.79, -1.28], [-1.2, -1.2, -2.21]]}]}, "ground_state": {"method": "r²SCAN", "program": "dft", "energy_above_hull_meV_per_atom": 84, "magnetic_order": "none"}, "notes_on_the_results": {"notes": ["The remaining notes are on the crystal's structure and ground state.", "In a separate calculation of its elastic constants at 0 K, a strain lowered the structure's energy, so it came out mechanically unstable. These values are for it undistorted.", "The crystal lies 84 meV per atom above another structure of this formula, one from the Materials Project in space group I4_1/acd."]}, "run_times": {"this_property": ["HSE06 single point (9 atoms, 25 k-points): 27 s on 16 vCPUs (AMD EPYC).", "HSE06 DFPT permittivity and Born charges with their ground state (9 atoms, 25 k-points, 36-point k-mesh for the field's response in a reduced basis, 3×3×3 k-mesh for the exact exchange in that response): 23 min on 32 vCPUs (AMD EPYC).", "Together these used 12 vCPU-hours."]}}